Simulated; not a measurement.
{"formula": "Ba2InGaO5", "space_group": "Imma", "property": "point defect", "of": {"defect": "La on Ba's site"}, "method": {"name": "HSE06 supercell at one k-point, with the atoms held where r²SCAN left them after a search in PBEsol, and corrected for its size", "program": "VASP 6.6.1, with our DFT code for the band gap and the permittivities, and pydefect 0.10.1 for the correction", "known_error": "Twenty donors' levels were 0.13 eV from measured ones on average, but the eight deeper than 0.1 eV were 0.3 off and the worst 1.2."}, "notes": ["Charges from +1 to −1 were calculated, in a supercell of 90 atoms whose images lie 12.2 Å apart. There, at one mean-value k-point, away from Γ, VASP relaxed ten defect structures with PBEsol, and then, with r²SCAN, the best at each charge that the defect held. A relaxation stops, often at its first step in the second functional, once it is predicted to gain under 4 meV more in the first or 8 meV in the second, and that gain is counted. One that runs out of steps may have up to 50 meV left. The size correction (after Kumagai and Oba) uses a static permittivity of 14.2 to 20.0 by axis.", "Only the nearest neighbours are listed, so longer bonds may be left out.", "The remaining notes are on the crystal's structure and ground state.", "The gap of an oxide of Zn, Cd, In or tetravalent Sn in r²SCAN is often half the real one."], "caution": "Some of these results are doubtful; see the notes after them.", "structure": {"cell": {"a": 5.939, "b": 15.535, "c": 6.136}, "sites": [["Ba", "8h", 0, 0.1191, 0.5057], ["In", "4a", 0, 0, 0], ["Ga", "4e", 0, 0.25, 0.0651], ["O", "4c", 0.25, 0.25, 0.25], ["O", "8g", 0.25, 0.0113, 0.25], ["O", "8h", 0, 0.1459, 0.9296]], "relaxed_in": "r²SCAN", "starting_structure": "a calculated one from the Materials Project"}, "values": {"host_band_gap_eV": 2.91, "stable_charges": [1, 0], "further_charges_may_be_stable": true, "transition_levels": [{"charges": "+1/0", "above_valence_band_eV": 2.89, "below_conduction_band_eV": 0.01, "kind": "shallow donor"}]}, "ground_state": {"method": "r²SCAN", "program": "our DFT code", "energy_above_hull_meV_per_atom": 0, "magnetic_order": "none"}, "notes_on_the_results": {"notes": ["VASP then ran HSE06 on two of the defect's structures and on the perfect cell, with the atoms held. Those are the states that were stable in r²SCAN or might become so, with any other spin that lay lowest in PBEsol but that neither of the two could hold, and the hybrid hasn't tested any other charge. The valence-band top is the perfect cell's highest level, moved by r²SCAN's step from its k-point to the true top, and the gap of 2.9 eV is HSE06's by our DFT code.", "As the Fermi level rises through the gap, the defect's charge goes from +1 to 0. (+1/0) is shallow: no deeper state of its electron was found, and a hydrogen-like model with a calculated band mass of 0.29 free-electron masses binds it by roughly 0.015 eV. No negative state was found to be stable in the gap.", "Counting from the valence-band top, the study from r²SCAN's energies, in the same gap, has (+1/0) shallow, about 0.015 eV from the conduction-band bottom by a hydrogen-like model.", "At a charge of +1, it has 9 O at 2.45 to 3.03 Å, where Ba had 9 O at 2.63 to 3.02 Å.", "In HSE06 some of the charge is in a band at a charge of 0, so that state is left out.", "Where La has a partly filled d or f shell, its levels are less sure, since its structures and spins come from semilocal functionals, and a hybrid too can misplace such a shell. At a charge of −1 the extra electrons spread widely from each of the search's usual starting structures that settled in PBEsol, whose conduction band lies too low. So four distorted starting structures were relaxed again at a k-point where that band lies 0.89 eV higher. None gave a settled structure with those electrons localised in the gap. A DX centre isn't ruled out.", "These further numbers aren't settled. A state at a charge of 0 isn't counted, since some of the charge is in a band. If it is counted, then by HSE06's own states, at +1 and 0, (+1/0) lies 0.37 eV inside the conduction band. The energy of so spread an electron depends on the cell. At its one k-point, the perfect crystal's lowest empty level lies 0.60 eV above the conduction-band bottom, and the electron gains up to 0.09 eV by exchange with itself.", "A shallow level's depth isn't the hybrid's own, since the model takes its mass and permittivity from the study in r²SCAN. HSE06 often makes so wide a gap too narrow, by a few tenths of an eV or, in the widest, by over 2 eV, so levels may lie further from one edge or both than is given, and one just inside the true gap may be missed.", "The remaining notes are on the crystal's structure and ground state.", "The crystal's relaxation began in space group Ima2 with 18 atoms in the primitive cell, and ended within 0.03 Å of the higher symmetry of space group Imma."]}, "run_times": {"this_property": ["Our DFT code, r²SCAN single point, 2 runs (18 atoms): 20 s (32 k-points) and 43 s (144 k-points) on 4 vCPUs (AMD EPYC).", "Our DFT code, HSE06 single point (18 atoms, 32 k-points): 62 s on 16 vCPUs (AMD EPYC).", "Our DFT code, r²SCAN single point with band energies (18 atoms, 64 k-points, bands at 4 k-points): 27 s on 4 vCPUs (AMD EPYC).", "Our DFT code, r²SCAN DFPT Γ-point phonons, permittivity and Born charges with their ground state (18 atoms, 64 k-points, further k-points of its own for the field's response): 2.1 min on 16 vCPUs (Intel Xeon).", "pydefect, finite-size charge corrections, 11 runs: 2 to 4 s each on 4 vCPUs (AMD EPYC), summing to 32 s.", "Its runs, timed or not, include those on the perfect crystal, and the semilocal search for the defect's structures."]}}